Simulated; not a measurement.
{"formula": "ZnScRhO4", "space_group": "Imma", "property": "spin–orbit splittings at the band edges", "method": {"name": "r²SCAN with spin–orbit coupling", "program": "dft", "known_error": "In our tests on 11 semiconductors with no atom heavier than tellurium, r²SCAN's split-off energies were typically 5% under the measured ones (in Carrier and Wei, arXiv:cond-mat/0403409), while its gaps are usually too narrow, and its spin splittings have had only one test against measurement (Sakano et al., arXiv:1205.3005)."}, "notes": ["The bands, and so the gap, were made self-consistent with spin–orbit coupling, with no atom moved.", "The crystal has an inversion, which with time reversal keeps every level twofold, so no band's spins are split.", "Coordinates of k are in the reciprocal axes of the conventional cell.", "The remaining notes are on the crystal's structure and ground state.", "The gap of an oxide of Zn, Cd, In or tetravalent Sn in r²SCAN is often half the real one."], "structure": {"cell": {"a": 6.128, "b": 6.156, "c": 8.406}, "sites": [["Zn", "4e", 0, 0.25, 0.6168], ["Sc", "4a", 0, 0, 0], ["Rh", "4c", 0.25, 0.25, 0.25], ["O", "8h", 0, 0.0238, 0.2514], ["O", "8i", 0.2301, 0.25, 0.0042]], "relaxed_in": "r²SCAN", "starting_structure": "a calculated one from the Alexandria database"}, "values": {"r²SCAN_gap_without_the_coupling_eV": 1.16, "r²SCAN_gap_with_the_coupling_eV": 1.17, "valence_top_at": "zone-boundary point k = (0, 0, 1)", "conduction_bottom_at": "zone-boundary point k = (0, 0, 1)", "valence_spin_splitting_meV": 0, "valence_spin_splitting_coefficient_α_eV_Å": 0, "conduction_spin_splitting_meV": 0, "conduction_spin_splitting_coefficient_α_eV_Å": 0}, "ground_state": {"method": "r²SCAN", "program": "dft", "energy_above_hull_meV_per_atom": 5, "magnetic_order": "none"}, "notes_on_the_results": {"notes": ["Without the coupling, neither edge is a threefold level that lies clear of the other bands, so no split-off energy is given."]}, "run_times": {"this_property": ["r²SCAN+SOC single point with band energies (14 atoms, 4×4×4 k-mesh, with a search for the band edges over many further k-points): 13 s on 16 vCPUs (AMD EPYC)."]}}